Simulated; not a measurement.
{"formula": "NaMgHgF5", "space_group": "C2/c", "property": "refractive index and optical absorption", "method": {"name": "r²SCAN by independent particles, moved to HSE06's gap, without excitons, local fields, phonons or spin–orbit coupling", "program": "dft", "known_error": "In our tests on 54 crystals with direct gaps over 1.2 eV, it missed the refractive index measured below the gap by 3% on average, while Abbe numbers were about a quarter too high, and absorption near the edge was often only half the measured."}, "notes": ["If p, d or f levels of Hg form a band edge, spin–orbit coupling mixes them, which can brighten a weak or forbidden transition, though not one that parity forbids, and can shrink the spread between polarisations.", "The onsets rest on HSE06's gap, which is too narrow in such halides, and leave out excitons, which lower a real edge and so take back part of that error. In our tests on five, that gap lay from 1.5 eV under the measured edge of absorption to 0.3 above it.", "The remaining notes are on the crystal's structure and ground state.", "The gap of a halide in r²SCAN is typically 25 to 35% too narrow, by our tests.", "With spin–orbit coupling a gap in r²SCAN is usually too narrow, so it needn't be nearer the real one than the gap without."], "caution": "Some of these results are doubtful; see the notes after them.", "structure": {"cell": {"a": 8.102, "b": 9.436, "c": 7.766, "beta": 128.67}, "sites": [["Na", "4e", 0, 0.3432, 0.25], ["Mg", "4a", 0, 0, 0], ["Hg", "4e", 0, 0.7116, 0.25], ["F", "4e", 0, 0.9584, 0.25], ["F", "8f", 0.0503, 0.208, 0.511], ["F", "8f", 0.1936, 0.4708, 0.7915]], "relaxed_in": "r²SCAN", "starting_structure": "a calculated one from the Alexandria database"}, "values": {"refractive_index_at_long_wavelengths": 1.49, "electronic_permittivity": 2.22, "refractive_index_at_589_nm": 1.51, "refractive_index_at_589_nm_by_polarisation": {"at 63° from a": 1.47, "at 24° from c": 1.52, "along b": 1.54}, "birefringence_at_long_wavelengths": 0.062, "birefringence_at_589_nm": 0.069, "abbe_number": 42, "onset_of_direct_absorption_at_1_per_μm_eV": 4.83, "onset_above_band_gap_eV": 0.31, "onset_of_direct_absorption_at_10_per_μm_eV": 5.64, "direct_absorption_at_589_nm_per_μm": 0, "efficiency_of_an_ideal_solar_cell_0.5_μm_thick_by_direct_absorption_percent": 0.0}, "ground_state": {"method": "r²SCAN", "program": "dft", "energy_above_hull_meV_per_atom": 88, "magnetic_order": "none"}, "notes_on_the_results": {"notes": ["Every transition is moved up by 1.34 eV, which makes the least direct gap 4.58 eV, as in HSE06. The band gap in HSE06 is 4.52 eV, and without phonons nothing is absorbed between the two.", "The transition across r²SCAN's least direct gap, at Γ, is weak: its Kane energy 2|p|²/m is 0.20 eV, as a mean over polarisations. That is summed over the 2 transitions within about 0.03 eV of the lowest. The first transition at that point whose mean Kane energy is 1 eV or more lies 0.95 eV higher.", "Some polarisation reaches 1 per μm at 4.61 eV, and at 5.20 eV all of them do, a spread of 0.59 eV. The first polarisation lies nearly perpendicular to the bc plane and the last at 5° from c, 89° apart.", "Up to 12 eV, the mean ε₂, smoothed by 0.1 eV, has peaks of 1.1 at 6.5 eV, 1.1 at 7.6 eV, 0.89 at 9.1 eV and 1.2 at 10.6 eV.", "Spin–orbit coupling, which is left out, narrows the least direct gap by 0.17 eV, and may move the onsets by as much.", "The remaining notes are on the crystal's structure and ground state.", "The crystal's relaxation moved far from the starting structure."]}, "run_times": {"this_property": ["HSE06 single point with band energies (16 atoms, 3×3×3 k-mesh, bands at 5 k-points): 24 s on 16 vCPUs (Intel Xeon).", "r²SCAN single point with independent-particle optics (16 atoms, 80 k-points, 124 bands, k·p interpolation between the k-points): 91 s on 4 vCPUs (Intel Xeon).", "r²SCAN single point with independent-particle optics (16 atoms, 80 k-points, 1 k-point for the optics, 26 empty bands): 35 s on 4 vCPUs (Intel Xeon).", "Together these used 15 vCPU-minutes."]}}